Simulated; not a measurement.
{"formula": "RaThSb2", "space_group": "R-3m", "property": "spin–orbit splittings at the band edges", "method": {"name": "r²SCAN with spin–orbit coupling", "program": "dft", "known_error": "In our tests on 11 semiconductors with no atom heavier than tellurium, r²SCAN's split-off energies were typically 5% under the measured ones (in Carrier and Wei, arXiv:cond-mat/0403409), while its gaps are usually too narrow, and its spin splittings have had only one test against measurement (Sakano et al., arXiv:1205.3005)."}, "notes": ["The bands, and so the gap, were made self-consistent with spin–orbit coupling, with no atom moved.", "The crystal has an inversion, which with time reversal keeps every level twofold, so no band's spins are split.", "Coordinates of k are in the reciprocal axes of the conventional cell.", "The remaining notes are on the crystal's structure and ground state.", "Nearly all the compounds of Ra from which the hull is built are copies of like elements' compounds, so a missing competing phase is likelier than usual.", "With spin–orbit coupling a gap in r²SCAN+rVV10 is usually too narrow, so it needn't be nearer the real one than the gap without."], "caution": "Some of these results are doubtful; see the notes after them.", "values": {"r²SCAN_gap_without_the_coupling_eV": 0.38, "r²SCAN_gap_with_the_coupling_eV": 0.18, "valence_top_at": "Γ", "conduction_bottom_at": "zone-boundary point k = (0, 0.5, 1)", "valence_split_off_energy_eV": 0.61, "valence_spin_splitting_meV": 0, "valence_spin_splitting_coefficient_α_eV_Å": 0, "conduction_spin_splitting_meV": 0, "conduction_spin_splitting_coefficient_α_eV_Å": 0}, "structure": {"cell": {"a": 4.709, "c": 24.386}, "sites": [["Ra", "3a", 0, 0, 0], ["Th", "3b", 0, 0, 0.5], ["Sb", "6c", 0, 0, 0.2368]], "relaxed_in": "r²SCAN+rVV10", "starting_structure": "a guess, made by putting other elements into another crystal's structure, with its cell estimated from like compounds, by learned potentials and a fit to DFT's volumes"}, "ground_state": {"method": "r²SCAN+rVV10", "program": "dft", "energy_above_hull_meV_per_atom": 0, "magnetic_order": "none"}, "notes_on_the_results": {"notes": ["In so narrow a gap the coupling may have inverted the bands, which this calculation doesn't check.", "Without the coupling, the valence edge at Γ has three levels within 165 meV. With it, the second pair of levels there lies 117 meV lower than the first, and the third 683 meV lower. That fits one threefold level which the crystal field has split, with a split-off energy of 608 meV, though the levels' orbitals weren't examined.", "Without the coupling, the conduction edge isn't a threefold level that lies clear of the other bands, so it gets no split-off energy.", "The remaining notes are on the crystal's structure and ground state.", "In r²SCAN+rVV10, a gap as narrow as this crystal's is often half the real one, or less."]}, "run_times": {"this_property": ["r²SCAN single point, 2 runs (4 atoms): 5 s (64 k-points) and 8 s (256 k-points) on 4 vCPUs (AMD EPYC).", "r²SCAN single point with band energies, 2 runs (4 atoms, 196 k-points): 10 s (bands at 9 k-points) and 14 s (bands at 98 k-points) on 4 vCPUs.", "r²SCAN+SOC single point with band energies (4 atoms, 108 k-points, with a search for the band edges over many further k-points): 39 s on 16 vCPUs (AMD EPYC).", "Together these used 13 vCPU-minutes."]}}